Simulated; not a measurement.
{"formula": "Y12Ru6In", "space_group": "Im-3", "property": "magnetic ground state among collinear orders", "method": {"name": "r²SCAN", "program": "dft", "known_error": "On metals with no moment on V to Ni or in an f shell in our tests, it told rightly whether a magnet has a net moment or is an antiferromagnet in 4 of 7, gave moments to 7 of 18 that have no magnetic order, and made weak magnets' moments several times too large. Its competing phases and elements may have used any of our builds. Put on one zero, their energies agreed within 0.13 meV per atom in nine of ten, but about one magnetic run in fifty ended in another state."}, "notes": ["The moments are spins alone, and a site's is that within a sphere whose radius is about 0.4 of its atom's shortest bond."], "caution": "Some of these results are doubtful; see the notes after them.", "values": {"magnetic_order": "ferromagnetic", "kind_of_order_is_decided_in_this_method": true, "net_moment_μB_per_formula_unit": 1.86, "magnetisation_T": 0.045, "site_moments_μB": {"Y": 0.03, "Ru": 0.06, "In": -0.05}, "spin_polarisation_at_fermi_level_percent": -17, "list_of_orders": [{"order": "parallel spins", "energy_meV_per_magnetic_atom": 0}, {"order": "no moments", "energy_meV_per_magnetic_atom": 7.8}]}, "structure": {"cell": {"a": 9.87}, "sites": [["Y", "24g", 0, 0.193, 0.2983], ["Ru", "12e", 0.1219, 0, 0.5], ["In", "2a", 0, 0, 0]], "relaxed_in": "r²SCAN", "starting_structure": "a calculated one from the Alexandria database"}, "ground_state": {"method": "r²SCAN", "program": "dft", "energy_above_hull_meV_per_atom": 65}, "notes_on_the_results": {"notes": ["By their coarse meshes of k-points, the list's energies can be several meV off.", "The polarisation is averaged over about 0.1 eV, and is negative since it favours the minority spin.", "DFT often gives a metal weak moments that the real one lacks, so this one's may not be real.", "This is the lowest state found from seven collinear starts. The list's distances and energies, per Ru, are from rougher runs with fewer k-points, on the structure relaxed from parallel spins. With the full k-points, and relaxed only where that promised a gain, the best other state lies 6.2 meV per Ru higher. Most of the moment lies outside the spheres of the atoms that count as magnetic, so these energies aren't couplings between those atoms' spins."]}}